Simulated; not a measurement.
{"formula": "MgCdTe2", "space_group": "P-4m2", "property": "vacancy", "of": {"defect": "Te vacancy", "charge": 0}, "method": {"name": "r²SCAN+rVV10 supercell, relaxed in a fixed cell", "program": "dft", "known_error": "In 25 pure metals the vacancy's energy was 0.3 eV from the measured one on average and up to 1.1 eV off, and five vacancies other than O's in compounds with a gap were 0.2 to 1.1 eV too low; no alloy or metallic compound was checked, and of magnetic compounds only two oxides, whose O vacancies were 0.3 and 0.9 eV too high."}, "notes": ["It is in a supercell of 64 atoms that repeats every 13.0 Å.", "In the compound the chemical potential of Te is at most its element's, and wherever it is lower, the vacancy costs less by as much.", "Only the neutral defect was calculated, though in a crystal with a gap a charged one may cost less.", "The values leave out spin–orbit coupling.", "The remaining notes are on the crystal's structure and ground state.", "The gap in r²SCAN+rVV10 is typically 20 to 30% too narrow, by our tests.", "With spin–orbit coupling a gap in r²SCAN+rVV10 is usually too narrow, so it needn't be nearer the real one than the gap without."], "caution": "Some of these results are doubtful; see the notes after them.", "values": {"formation_energy_with_its_atom_put_in_its_element_eV": 3.2, "the_same_with_no_atom_moved_eV": 4.1, "element_as": "trigonal Te (space group P3_121)", "change_of_net_moment_muB": 0.0}, "structure": {"cell": {"a": 4.589, "c": 6.454}, "sites": [["Mg", "1a", 0, 0, 0], ["Cd", "1c", 0.5, 0.5, 0.5], ["Te", "2g", 0, 0.5, 0.2445]], "relaxed_in": "r²SCAN+rVV10", "starting_structure": "a calculated one from the Materials Project"}, "ground_state": {"method": "r²SCAN+rVV10", "program": "dft", "energy_above_hull_meV_per_atom": 3, "magnetic_order": "none"}, "notes_on_the_results": {"notes": ["The energy with no atom moved is rough, since it adds the gain by relaxing as found on the relaxation's coarser k-points.", "Relaxing moves the nearest atoms: 2 Mg by 0.20 Å outwards; 2 Cd by 0.86 Å inwards. The only distance that shortens by 0.4 Å or more, to under 3.6 Å, is Cd–Cd, from 4.59 to 2.92 Å.", "The crystal's gap in r²SCAN+rVV10 is 2.01 eV, and the vacancy leaves no level deep in it, and no free electrons or holes. Its filled levels lie in the valence band or near it, so any electrons that it frees lie that low, which doesn't rule out a deep donor.", "The final run's finer k-points raised the vacancy's energy by 0.10 eV, which is included. A learned potential (PET-OMat) gave DFT its first guess, and found no other low minimum by pushing the atoms around this vacancy. From the undistorted crystal, DFT reached the same energy."]}, "run_times": {"this_property": ["The learned potential PET-OMat, relaxations of a supercell with a vacancy (63 atoms, 1 defect position): 31 s on 16 vCPUs (Intel Xeon).", "r²SCAN+rVV10 relaxation in a fixed cell (63 atoms, 4 k-points, 5 steps): 5.4 min on 4 vCPUs (Intel Xeon Platinum 8375C).", "r²SCAN+rVV10 relaxation in a fixed cell, 2 runs (4 k-points): 4 s (64 atoms, 5 steps) and 6 s (63 atoms, 11 steps) on one H100 GPU.", "r²SCAN+rVV10 single point, 6 runs: from 4 s (4 atoms, 4×4×4 k-mesh) to 3.3 min (63 atoms, 4 k-points, spin-polarised) on 4 vCPUs, summing to 13 min.", "r²SCAN+rVV10 single point (63 atoms, 4 k-points, spin-polarised): 2.0 min on 16 vCPUs (Intel Xeon Platinum 8259CL).", "Together these used 1.9 vCPU-hours and 11 s of an H100.", "Its runs, timed or not, include those on the perfect crystal, but not any shared ones behind its element's energy."]}}